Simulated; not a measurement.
{"property": "core-level binding energies and their shifts (XPS)", "surface": "bare CoSi₂(111), ending in a Si–Co–Si trilayer", "species": "PCl3 (phosphorus trichloride), after a reaction on the surface. It is split into P (bonded to the surface's Co and Si), 2 × Cl (bonded to the surface's Si) and Cl (bonded to the surface's Co and Si). Within the adsorbate 3 P–Cl bonds opened. Within the slab 5 Co–Si and 2 Si–Si bonds opened and 4 Co–Si bonds formed.", "structure_from": "r²SCAN+rVV10 in our DFT code relaxed it, after a search with a learned potential. That search was for the whole adsorbate and met this product on the way, so other products may lie lower, and the barrier to it wasn't calculated. In that functional it lies at -3.79 eV from the clean slab and the free adsorbate.", "series": ["Core levels of the products of the adsorption of the compounds MCl3 on bare CoSi₂(111), ending in a Si–Co–Si trilayer, changing the central atom M", "Core levels of the products of the adsorption of PCl3 on bare silicides and aluminides, changing the compound"], "slab": "The slab was cut from the bulk crystal, with 3 Si–Co–Si trilayers. The lowest is held at the bulk's places. Here its cell has 54 Si, 27 Co, P and 3 Cl in all, on 1.10 nm², which makes 0.91 of the added species per nm².", "definition": "A binding energy is the energy that takes one electron out of that atom's core shell, with the other electrons relaxed and the nuclei held, as in the main line of an X-ray photoelectron spectrum (XPS). It counts from the Fermi level. For a shift from a gas, the clean face's work function is added. A shift is this line less the other, so that a positive one is a higher binding energy. Its initial-state part is the change in the depth of the shell's Kohn–Sham level without a hole, and its final-state part is the rest, which is negative where the hole is better screened. Satellites, multiplets and vibrations are left out.", "method": "Plane-wave PAW DFT in VASP 6.6.1, in r²SCAN, RPBE and PBEsol, all on that one structure, with a cutoff of 450 eV, real-space projectors, Gaussian smearing of 0.15 eV, a shifted 3×3 mesh, and the Coulomb kernel cut off across the vacuum. The PAW files are Si_GW, Co, P_GW and Cl_GW. Each energy is the difference of two self-consistent total energies, with and without the hole (ΔSCF). The hole is spherical and has no spin, and the rest of the core is frozen. The runs have no spin. The electron goes to the Fermi level. Our own classical correction, for a charge and its mirror image with the calculated dipole, takes out the repulsion of the hole's periodic images. Charges are Bader's, from critic2, and count the hole's own. They're only a rough guide to a shift, since a hole makes its atom's basin swell, and the border between two atoms of one element moves easily. So a species' gain of Bader electrons overstates what the hole draws from the slab, most of all where its atom is bonded to the surface. A bond here is a distance within about 0.4 Å of the sum of two covalent radii.", "scale": "The calculation gives only differences, so each functional is made to match one measured line of each element, which no shift depends on: P 2p3/2 at 137.04 eV in PH3 gas (our estimate from the 136.87 eV of Perry et al., 1974, on a later calibration); Cl 2p3/2 at 207.39 eV in HCl gas (as given by Beach, 1985); Si 2p3/2 at 107.1 eV in SiH4 gas (our estimate from the 107.3 eV that Ozaki et al., 2016 give for Si 2p, which we take for the doublet's centre); Co 2p3/2 at 778.06 eV from the Fermi level in CoTe₂ (as given by Shelke et al., 2025).", "known_errors": "Our lab check was on faces of metals, clean and with atoms or small molecules. r²SCAN missed 19 measured shifts of the substrate's own top atoms by 0.07 eV on average, or 20% of their mean size (RPBE by 0.06 eV and PBEsol by 0.06 eV), and by 0.1 at most, and had the right sign in 15 of the 15 of 0.2 eV or more. It missed 34 binding energies by 0.20 eV on average, or 0.05% (RPBE by 0.26 eV and PBEsol by 0.27 eV), and by 0.7 at most. In a change of those from one species or surface to another it missed by 0.29 eV, or 23% of the changes' mean size. That met our own marks. It had no case like this one, with such a species on this sort of substrate, so these values' errors may be larger. The scale of Co is set in a metallic crystal, and carries over to other materials less well. On such scales r²SCAN's binding energies of gases were off from measurements by -0.1 to +0.1 eV for Sn, -1.2 to -0.3 eV for Ti, -1.1 to -0.3 eV for Cr, +0.3 to +0.4 eV for Fe and +0.2 to +0.9 eV for Co (at most 0.3%), and no other element was tested. A distance between such a line and another element's has that error too, and shifts between like compounds should be surer. On the molecules by which we chose the PAW files, r²SCAN's shifts differed on average from those of all-electron PySCF, whose whole core relaxes, by 0.25 eV for P (7%; 6 molecules; 0.10 eV in the final-state part alone), 0.09 eV for Cl (3%; 7 molecules; 0.03 eV in the final-state part alone), 0.18 eV for Si (7%; 6 molecules; 0.11 eV in the final-state part alone) and 0.04 eV for Co (5%; 2 molecules; 0.17 eV in the final-state part alone). In tests on Al, Cu or Ru, a line moved by 0.02 eV on average and 0.07 at most with the holes twice as far apart, at the same coverage (6 holes, in PBEsol); by 0.01 eV on average and 0.02 at most with a finer k-mesh (6 holes, in PBEsol); by 0.04 eV on average and 0.14 at most with a cutoff of 600 eV and exact projectors (6 holes, in r²SCAN). At the top of a tall species the holes' distance moved one by 0.11 eV. No thicker slab of a metal was tested. No shift of a surface species from a free molecule was checked against measurements, and such a one also has the error of the face's vacuum level. The lines are for this coverage, and include the field of the species in the other cells. In three PBEsol tests outside metals, a quarter of the coverage moved a line by 0.14 to 0.37 eV, or 14 to 27% of the species' change to the vacuum level. A line also depends on its structure: bonds 0.02 Å shorter moved one molecule's Hf 4f by 0.22 eV.", "not_calculated": "The lines of 2 further sorts of atom in or beside the species.", "substrate": {"about": "Its own lines are of a hole in a supercell of 81 atoms of the bulk crystal, at the slab's calculated lattice. The scales' crystals have lattices of their own, so even a pure metal's line can differ a little from the one that sets its scale.", "binding_energy_eV": {"Co 2p3/2": {"r²SCAN": 778.54, "RPBE": 778.61, "PBEsol": 778.59}, "Si 2p3/2": {"r²SCAN": 99.39, "RPBE": 99.5, "PBEsol": 99.58}}, "clean_face's_work_function_eV": {"r²SCAN": 5.29, "RPBE": 5.06, "PBEsol": 5.2}, "work_function_with_the_species_in_r²SCAN_eV": 5.29}, "lines": [{"line": "P 2p3/2", "atom": "P1", "which_is": "P, bonded to 3 Si and Co of the surface", "atoms_like_it_with_itself": 1, "bond_lengths_ang": {"surface Si": [2.37, 2.42, 2.49], "surface Co": [2.38]}, "height_over_the_clean_face's_outermost_heavy_atom_ang": -0.2, "binding_energy_eV": {"r²SCAN": 129.24, "RPBE": 129.32, "PBEsol": 129.4}, "shifts": [{"from": "free PCl3's P bonded to 3 Cl", "eV": {"r²SCAN": -5.33, "RPBE": -5.26, "PBEsol": -5.13}, "initial-state_part_in_r²SCAN_eV": -1.61, "final-state_part_in_r²SCAN_eV": -3.72}], "in_r²SCAN": {"bader_charge_without_and_with_the_hole_e": [-1.06, -1.17], "species'_gain_of_bader_electrons_with_the_hole": 1.1, "correction_for_the_hole's_images_already_included_eV": 0.0}}, {"line": "Cl 2p3/2", "atom": "Cl2", "which_is": "Cl, bonded to Si and Co of the surface", "atoms_like_it_with_itself": 1, "bond_lengths_ang": {"surface Si": [2.15], "surface Co": [2.41]}, "height_over_the_clean_face's_outermost_heavy_atom_ang": 1.7, "binding_energy_eV": {"r²SCAN": 199.14, "RPBE": 199.15, "PBEsol": 199.2}, "shifts": [{"from": "free PCl3's Cl bonded to P", "eV": {"r²SCAN": -1.96, "RPBE": -2.09, "PBEsol": -1.98}, "initial-state_part_in_r²SCAN_eV": 0.6, "final-state_part_in_r²SCAN_eV": -2.56}], "in_r²SCAN": {"bader_charge_without_and_with_the_hole_e": [-0.7, -0.1], "species'_gain_of_bader_electrons_with_the_hole": 0.41, "correction_for_the_hole's_images_already_included_eV": -0.01}}, {"line": "Cl 2p3/2", "atom": "Cl3", "which_is": "Cl, bonded to Si of the surface", "atoms_like_it_with_itself": 2, "bond_lengths_ang": {"surface Si": [2.09]}, "height_over_the_clean_face's_outermost_heavy_atom_ang": 2.2, "binding_energy_eV": {"r²SCAN": 198.34, "RPBE": 198.38, "PBEsol": 198.41}, "shifts": [{"from": "free PCl3's Cl bonded to P", "eV": {"r²SCAN": -2.76, "RPBE": -2.86, "PBEsol": -2.78}, "initial-state_part_in_r²SCAN_eV": -0.38, "final-state_part_in_r²SCAN_eV": -2.38}], "in_r²SCAN": {"bader_charge_without_and_with_the_hole_e": [-0.73, -0.07], "species'_gain_of_bader_electrons_with_the_hole": 0.42, "range_of_the_like_atoms'_initial-state_shifts_from_this_one_eV": [0.0, 0.22], "correction_for_the_hole's_images_already_included_eV": -0.03}}, {"line": "Si 2p3/2", "atom": "Si4", "which_is": "surface Si bonded to Co, and to 2 Cl and P of the species", "atoms_like_it_with_itself": 1, "bond_lengths_ang": {"Co": [2.21], "species Cl": [2.06, 2.15], "species P": [2.37]}, "height_over_the_clean_face's_outermost_heavy_atom_ang": 1.1, "binding_energy_eV": {"r²SCAN": 100.72, "RPBE": 100.7, "PBEsol": 100.77}, "shifts": [{"from": "the substrate's own line", "eV": {"r²SCAN": 1.33, "RPBE": 1.2, "PBEsol": 1.19}, "initial-state_part_in_r²SCAN_eV": 1.16, "final-state_part_in_r²SCAN_eV": 0.17}], "in_r²SCAN": {"bader_charge_without_and_with_the_hole_e": [1.74, 0.88], "correction_for_the_hole's_images_already_included_eV": 0.0}}, {"line": "Co 2p3/2", "atom": "Co5", "which_is": "surface Co bonded to 7 Si, and to P of the species", "atoms_like_it_with_itself": 1, "bond_lengths_ang": {"Si": "2.29 to 2.66", "species P": [2.38]}, "height_over_the_clean_face's_outermost_heavy_atom_ang": -2.0, "binding_energy_eV": {"r²SCAN": 778.5, "RPBE": 778.53, "PBEsol": 778.55}, "shifts": [{"from": "the substrate's own line", "eV": {"r²SCAN": -0.04, "RPBE": -0.08, "PBEsol": -0.04}, "initial-state_part_in_r²SCAN_eV": 0.33, "final-state_part_in_r²SCAN_eV": -0.37}], "in_r²SCAN": {"bader_charge_without_and_with_the_hole_e": [-0.12, -0.02], "correction_for_the_hole's_images_already_included_eV": 0.0}}, {"line": "Si 2p3/2", "atom": "Si6", "which_is": "surface Si bonded to 4 Co and 2 Si, and to P of the species", "atoms_like_it_with_itself": 1, "bond_lengths_ang": {"Co": [2.18, 2.23, 2.28, 2.32], "Si": [2.51, 2.51], "species P": [2.49]}, "height_over_the_clean_face's_outermost_heavy_atom_ang": -1.5, "binding_energy_eV": {"r²SCAN": 99.6, "RPBE": 99.65, "PBEsol": 99.72}, "shifts": [{"from": "the substrate's own line", "eV": {"r²SCAN": 0.21, "RPBE": 0.15, "PBEsol": 0.14}, "initial-state_part_in_r²SCAN_eV": 0.19, "final-state_part_in_r²SCAN_eV": 0.02}], "in_r²SCAN": {"bader_charge_without_and_with_the_hole_e": [0.71, -0.39], "correction_for_the_hole's_images_already_included_eV": 0.0}}, {"line": "Co 2p3/2", "atom": "Co7", "which_is": "surface Co bonded to 6 Si, and to Cl of the species", "atoms_like_it_with_itself": 1, "bond_lengths_ang": {"Si": [2.27, 2.31, 2.32, 2.32, 2.35, 2.38], "species Cl": [2.41]}, "height_over_the_clean_face's_outermost_heavy_atom_ang": -0.6, "binding_energy_eV": {"r²SCAN": 778.14, "RPBE": 778.2, "PBEsol": 778.22}, "shifts": [{"from": "the substrate's own line", "eV": {"r²SCAN": -0.4, "RPBE": -0.4, "PBEsol": -0.37}, "initial-state_part_in_r²SCAN_eV": -0.21, "final-state_part_in_r²SCAN_eV": -0.19}], "in_r²SCAN": {"bader_charge_without_and_with_the_hole_e": [-0.7, -0.47], "correction_for_the_hole's_images_already_included_eV": 0.0}}], "agreement_of_the_functionals": {"shifts_whose_sign_they_agree_on": 6, "shifts_whose_sign_they_disagree_on": 0, "other_shifts_within_0.1_eV_of_zero_in_one_or_more": 1, "their_mean_span": "0.10 eV, or 6% of the shifts' mean size"}, "clean_face's_top_atoms'_binding_energies_in_r²SCAN_eV": ["Si bonded to 3 Co and 3 Si, 0.0 Å deep: 98.54", "Co bonded to 7 Si, 0.7 Å deep: 778.24", "Si bonded to 4 Co and 3 Si, 1.4 Å deep: 99.23", "Si bonded to 4 Co, 2.9 Å deep: 99.33"], "structure": {"about": "In Å, with z along the outward normal. The atoms with lines are numbered, and the rest of the species and the slab's nearest atoms follow.", "cell_ang": [[11.259, 0.0, 0.0], [-5.629, 9.75, 0.0], [0.0, 0.0, 21.0]], "atoms": ["P1 0.00 0.00 0.00", "Cl2 1.23 2.55 1.88", "Cl3 1.72 -1.39 2.45", "Si4 -0.71 1.85 1.30", "Co5 0.10 1.58 -1.77", "Si6 -2.01 0.75 -1.27", "Co7 1.96 2.90 -0.38", "Cl -1.44 1.21 3.11", "Si 2.09 -1.49 0.40", "Co -3.68 -0.37 -0.43", "Co -1.74 2.84 -0.39", "Co -1.74 0.75 -3.49", "Si 2.18 0.80 -1.21", "Si 0.09 4.00 -1.16", "Si 2.07 2.94 -2.70", "Si 3.85 3.99 -1.18", "Si 0.10 -0.41 -3.01", "Si 2.05 5.17 0.21", "Si 3.97 1.80 0.23", "Si -1.91 -1.47 0.31", "Si -3.68 -0.38 -2.76", "Si -3.71 1.82 0.24", "Si -1.86 2.93 -2.74", "Co 1.94 0.77 -3.46", "Si 0.10 1.80 -4.42", "Co 0.10 3.84 -3.44", "Si 0.12 -2.59 -1.24", "Si -5.53 0.71 -1.25", "Si -1.82 5.07 0.22"]}, "run_times": ["the ground state of a slab in VASP, in PBEsol and then RPBE and then r²SCAN (85 atoms): 1,311 s on 16 vCPUs (Intel Xeon).", "a core hole of a slab in VASP, in PBEsol and then RPBE and then r²SCAN, 7 runs (85 atoms): 1,067 to 1,717 s each on 16 vCPUs (AMD EPYC, Intel Xeon)."]}